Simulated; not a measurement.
{"formula": "Li2MnVSe4", "space_group": "P2/m", "property": "electric field gradients and quadrupole couplings", "method": {"name": "r²SCAN", "program": "dft", "known_error": "These runs use the DFT code's usual PAW data, as the ground state did."}, "notes": ["The gradients are for atoms at rest. Vzz is the tensor's principal value of largest size. A coupling is the size of eQVzz/h, for the isotope's tabulated quadrupole moment Q (Stone, IAEA, INDC(NDS)-0833, 2021). A site's number counts its element's sites in the structure's order.", "The gradients are those of the magnetic state, whose order, uneven filling of the orbitals or slight distortion can give a site a gradient or an asymmetry that the structure's symmetry forbids. Where it makes a site's atoms differ, the largest is given. An NQR line leaves out the hyperfine field of that order, which would split it.", "The remaining notes are on the crystal's structure and ground state.", "Without a U, r²SCAN can turn an insulating sulfide or selenide with moments into a metal, as r²SCAN did GaV₄S₈ in our tests, though most such metals had no gap in HSE06 either.", "r²SCAN can give a metal moments that are too large, or that the real one lacks, and can choose the wrong order."], "caution": "Some of these results are doubtful; see the notes after them.", "structure": {"cell": {"a": 6.503, "b": 3.674, "c": 6.67, "beta": 109.09}, "sites": [["Li", "1a", 0, 0, 0], ["Li", "1e", 0.5, 0.5, 0], ["Mn", "1f", 0, 0.5, 0.5], ["V", "1g", 0.5, 0, 0.5], ["Se", "2m", 0.2441, 0, 0.7292], ["Se", "2n", 0.26, 0.5, 0.2688]], "relaxed_in": "r²SCAN", "starting_structure": "a calculated one from the Alexandria database"}, "values": {"sites": {"Li1": {"Vzz_1e21_V_per_m2": 0.0}, "Li2": {"Vzz_1e21_V_per_m2": -0.01}, "Mn": {"Vzz_1e21_V_per_m2": 0.76, "asymmetry": 0.06, "isotope": "55Mn", "quadrupole_coupling_size_MHz": 6.04, "highest_NQR_line_MHz": 1.81}, "V": {"Vzz_1e21_V_per_m2": -4.55, "asymmetry": 0.61, "Vzz_axis": "at 72° to its shortest bond (to Se)", "isotope": "51V", "quadrupole_coupling_size_MHz": 5.72, "highest_NQR_line_MHz": 1.18}, "Se1": {"Vzz_1e21_V_per_m2": -5.64, "asymmetry": 0.25}, "Se2": {"Vzz_1e21_V_per_m2": 4.86, "asymmetry": 0.52}}}, "ground_state": {"method": "r²SCAN", "program": "dft", "energy_above_hull_meV_per_atom": 12, "magnetic_order": "ferromagnetic"}, "notes_on_the_results": {"notes": ["At Li1, Vzz is under 0.005 in size, and is counted as zero.", "At Li2, Mn, Se1 and Se2, a coarser mesh of k-points may change the gradient by up to a quarter, or by 0.04 × 10²¹ V/m² where it is small.", "At Li2 the asymmetry comes out as 0.49, and 7Li's coupling and highest NQR line as 0.0055 and 0.0029 MHz. Only Vzz is given as a value, and it shows only that the gradient is near zero, since in a metal so small a one may be mostly the k-mesh's noise."]}, "run_times": {"this_property": ["r²SCAN single point with electric field gradients (8 atoms, 2,592 k-points, spin-polarised): 2.6 min on 16 vCPUs (Intel Xeon).", "r²SCAN single point with electric field gradients on a coarser k-mesh as a check (8 atoms, 1,260 k-points, spin-polarised): 63 s on 16 vCPUs (Intel Xeon).", "Together these used 59 vCPU-minutes."]}}